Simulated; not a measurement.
{"title": "N (adatom) + Si (top layer) → N (top layer) + Si (adatom), on Si(001)-2×1, with its path", "sort": "an adatom's exchange into the top layer", "process": "epitaxy on Si from the vapour, or its doping, pretreatment or contamination", "equation": "N (adatom) + Si (top layer) → N (top layer) + Si (adatom)", "surface": "Si(001)-2×1: rows of dimers, eight to a cell. It is clean. Before the step it holds one adatom, in the lowest place that was found outside the top layer. The displaced atom ends wherever the lowest path that was found leaves it, which needn't be its own lowest place.", "series": [{"series": "an adatom's exchange into the top layer, as the dopant changes (crystal: Si; face: (001)-2×1; cover: none)", "what_changes": "the dopant", "here": "N"}, {"series": "an adatom's exchange into the top layer, as the crystal changes (dopant: N; face: (001)-2×1; cover: none)", "what_changes": "the crystal", "here": "Si"}, {"series": "an adatom's exchange into the top layer, as the crystal changes (dopant: N; face: (001)-2×1; cover: none; strain: that of growth on Si)", "what_changes": "the crystal", "here": "Si"}, {"series": "an adatom's exchange into the top layer, as the strain changes (dopant: N; crystal: Si; face: (001)-2×1; cover: none)", "what_changes": "the strain", "here": "none"}, {"series": "an adatom's exchange into the top layer, as the top layers change (dopant: N; crystal: Si; face: (001)-2×1; cover: none)", "what_changes": "the top layers", "here": "the crystal's own"}], "method": {"slab": "The slab has 7 atomic layers, and was built at the bulk's r²SCAN+rVV10 lattice constants. Its lowest two layers are held, as is the underside's ending of H. The top's reconstruction and cover were chosen, and weren't tested against others. For this record DFT relaxed all but the 64 held atoms of the slab's 145 (Si₁₁₂NH₃₂), in a periodic cell of 15.37 by 15.37 Å at 90° (2.36 nm²) that is 22.5 Å high.", "dft": "Plane-wave PAW DFT in our DFT code, with a cutoff of 510 eV (around which the plane waves fade out), the single k-point (0.25, 0.25), Gaussian smearing of 0.02 eV and a dipole correction. Structures were converged on r²SCAN+rVV10's own forces, to 0.03 eV/Å unless a doubt says otherwise, by our optimiser, in which a learned potential only chooses the next point. Each energy is then a single point with a search for lower electronic states, magnetic ones included. The values in HSE06-D3(BJ), rev-vdW-DF2 and RPBE are such single points on r²SCAN+rVV10's structures, and not those methods' own minima or saddles. RPBE has no dispersion term, so can put a state that dispersion binds, as it does a large adsorbed molecule, far too high.", "search": "Paths were searched with the potential PET-MAD (PET-MAD-S 1.6, learned from r²SCAN without spin), with D3(BJ) added. It relaxed 32 chains of images to 8 given ends, and found 32 paths, repeats included. 5 of the lowest paths were then tried in DFT. The record gives one that runs downhill from the gas if there is one, and otherwise the lowest, preferring those without side reactions. Each saddle has a negative curvature in DFT, and was followed down on both sides. A lower path, or another reaction altogether, may exist.", "zero_point_terms": "They are harmonic, from the vibrations of 5 atoms at and around the reacting bonds, with all the others held. Each is for r²SCAN+rVV10's own states, and needn't suit a method whose value is between others.", "warnings": "The optimiser's points go through the program's interface for dynamics, which can warn of a trajectory's energy whenever the search jumps to an unrelated structure. A real change of electronic state at a given structure shows against its single point, and is then listed as a doubt."}, "known_errors": ["This sort of step hasn't been checked against measurements. Where 17 of our saddles' energies from the gas were set against experiments, mostly for small molecules on silicon and metals, r²SCAN+rVV10 was off by 0.38 eV on average (70% of their mean size), and too low in 16. On the same structures the error was 0.30 eV (55%) in rev-vdW-DF2, 0.28 eV (51%) in RPBE.", "In 94 random steps of this kind, a second search with two to four times the tries found a path more than 0.1 eV lower, or one with no barrier, in 6, where barriers averaged 1.0 eV. Six slower ones hadn't ended, and neither search can find a mechanism that wasn't among its routes.", "On our structures, mostly of non-metals, VASP's single points repeated 133 of r²SCAN+rVV10's barriers to 0.008 eV on average (1% of their mean size), and 159 reaction energies to 0.012 eV (1%). A finer k-mesh moved such values by under 0.01 eV on average (under 1%), and by 0.17 eV at most.", "Energies are electronic ones, extrapolated to no smearing, with no zero-point, thermal or entropy terms and no spin–orbit coupling. They hold for this slab and coverage, and the slab's size wasn't varied for this case."], "doubts": ["Some of these results are doubtful; see the notes after them."], "reacting_bonds": {"site_and_mechanism": "the N adatom takes a top Si atom's place, and pushes it out onto the surface"}, "outcome": "4 saddles were found on the path.", "values": [{"quantity": "barrier", "definition": "The energy of saddle 4 less that of the surface before the step. It's the path's largest rise from a minimum to a later saddle.", "eV": {"r²SCAN+rVV10": 1.13, "HSE06-D3(BJ)": 1.11, "rev-vdW-DF2": 0.88, "RPBE": 0.93}, "agreement": "The slab's 3 methods with dispersion span 0.25 eV, or 22% of r²SCAN+rVV10's value.", "zero_point_term_to_add_eV": {"r²SCAN+rVV10": -0.05}}, {"quantity": "reverse barrier", "definition": "The energy of saddle 4 less that of the path's end. It's the largest such rise on the way back from the path's end.", "eV": {"r²SCAN+rVV10": 0.36, "HSE06-D3(BJ)": 0.35, "rev-vdW-DF2": 0.34, "RPBE": 0.35}, "agreement": "The slab's 3 methods with dispersion span 0.02 eV, or 6% of r²SCAN+rVV10's value.", "zero_point_term_to_add_eV": {"r²SCAN+rVV10": -0.02}}, {"quantity": "reaction energy", "definition": "The energy of the path's end less that of the surface before the step. It's negative where the step releases energy. The product is the minimum in which this path ends, and may not be the lowest.", "eV": {"r²SCAN+rVV10": 0.76, "HSE06-D3(BJ)": 0.75, "rev-vdW-DF2": 0.54, "RPBE": 0.58}, "agreement": "The slab's 3 methods with dispersion agree on the sign, and span 0.22 eV, or 29% of r²SCAN+rVV10's value. RPBE, without dispersion, has the same sign as r²SCAN+rVV10.", "zero_point_term_to_add_eV": {"r²SCAN+rVV10": -0.03}}, {"quantity": "reaction energy to the lowest product found", "definition": "The same equation's energy, to the lowest product found, which DFT relaxed from a like state that this or another case had reached on the same face. This case's series take this value. In it Si11 is bonded to Si12, Si28 and Si16; N145 is bonded to Si12, Si27 and Si23.", "eV": {"r²SCAN+rVV10": -0.4, "HSE06-D3(BJ)": -0.34, "rev-vdW-DF2": -0.35, "RPBE": -0.39}, "agreement": "The slab's 3 methods with dispersion agree on the sign, and span 0.06 eV, or 15% of r²SCAN+rVV10's value. RPBE, without dispersion, has the same sign as r²SCAN+rVV10."}], "rate_constants": {"about": "log₁₀ of rates in s⁻¹ over one saddle at one site, by harmonic transition-state theory. Each takes its method's energies, and r²SCAN+rVV10's quantum vibrations of the atoms that the zero-point terms cover, with those under 50 cm⁻¹ raised to that. The spread is that of the methods with dispersion. It isn't the whole error, since tunnelling, other paths, anharmonic motion and the other atoms' entropy are left out. None is given where a barrier is too low for the theory, or from a molecule that the method binds by under 3kT. They haven't been checked against measurements, and aren't rates of growth or etching.", "tables": [{"of": "From the surface before the step over saddle 4.", "rates": [{"celsius": 400, "log10_per_second": {"r²SCAN+rVV10": 4.8, "HSE06-D3(BJ)": 5.0, "rev-vdW-DF2": 6.7, "RPBE": 6.3}, "spread_in_decades": 1.9}, {"celsius": 600, "log10_per_second": {"r²SCAN+rVV10": 6.7, "HSE06-D3(BJ)": 6.8, "rev-vdW-DF2": 8.2, "RPBE": 7.9}, "spread_in_decades": 1.5}, {"celsius": 800, "log10_per_second": {"r²SCAN+rVV10": 7.9, "HSE06-D3(BJ)": 8.0, "rev-vdW-DF2": 9.1, "RPBE": 8.8}, "spread_in_decades": 1.2}, {"celsius": 1000, "log10_per_second": {"r²SCAN+rVV10": 8.7, "HSE06-D3(BJ)": 8.8, "rev-vdW-DF2": 9.7, "RPBE": 9.5}, "spread_in_decades": 1.0}]}, {"of": "Backwards from the path's end over saddle 4.", "rates": [{"celsius": 400, "log10_per_second": {"r²SCAN+rVV10": 10.4, "HSE06-D3(BJ)": 10.5, "rev-vdW-DF2": 10.6, "RPBE": 10.5}, "spread_in_decades": 0.2}, {"celsius": 600, "log10_per_second": {"r²SCAN+rVV10": 11.0, "HSE06-D3(BJ)": 11.1, "rev-vdW-DF2": 11.1, "RPBE": 11.1}, "spread_in_decades": 0.1}, {"celsius": 800, "log10_per_second": {"r²SCAN+rVV10": 11.4, "HSE06-D3(BJ)": 11.5, "rev-vdW-DF2": 11.5, "RPBE": 11.5}, "spread_in_decades": 0.1}, {"celsius": 1000, "log10_per_second": {"r²SCAN+rVV10": 11.7, "HSE06-D3(BJ)": 11.7, "rev-vdW-DF2": 11.8, "RPBE": 11.7}, "spread_in_decades": 0.1}]}]}, "notes": ["HSE06-D3(BJ)'s values are less sure, since the program warned of the surface before the step, saddle 1, saddle 2, saddle 3, saddle 4 and the path's end (dispersion reference change, gap may close)."], "states": {"about": "All of these are r²SCAN+rVV10's, unless a key names another method. An atom's number is its place in the cell, and a bonded neighbour is any atom within about 1.3 times the sum of the covalent radii, which at a saddle can be a mere contact. Energies count from the surface before the step, with any arriving gas far away. An imaginary wavenumber is from DFT's curvature along a direction that the optimiser's model gave, so its size is a lower limit. Bader's charges are left out where their basins were doubtful, and on a slab with covalent bonds between like atoms, where their signs can mislead. Löwdin's are on another scale, and are too positive by the electrons that their orbitals miss, as their mean shows. Atoms' moments are Hirshfeld's. A slab's gap and edges are those of the whole thin slab at its k-points, surface states and underside included, so they aren't the material's own. Those points omit Γ, so they can overstate even the slab's gap, and serve only to compare states. The dipole is the whole cell's, and is positive where its positive end is on top.", "in_order": [{"state": "the surface before the step", "is": "a minimum", "energy_eV": 0.0, "bonded_neighbours_Å": {"N145": "Si12 1.64, Si11 1.65", "Si11": "N145 1.65, Si23 2.33, Si27 2.33"}, "loewdin_charges_e": {"N145": -0.89, "Si11": 0.76, "mean of all atoms": 0.04}, "moments_muB": {"cell": 1.0, "Si8": 0.18, "Si12": 0.16, "Si16": 0.16}, "gap_eV": {"r²SCAN+rVV10": 0.17, "HSE06-D3(BJ)": 0.32}, "band_edges_from_the_vacuum_eV": {"r²SCAN+rVV10": {"highest_filled": -4.89, "lowest_empty": -4.72}, "HSE06-D3(BJ)": {"highest_filled": -4.84, "lowest_empty": -4.52}}, "dipole_e_Å": -0.34}, {"state": "the path's start", "is": "a minimum", "energy_eV": -0.01}, {"state": "saddle 1", "is": "a saddle", "energy_eV": 0.85, "imaginary_wavenumber_per_cm": 244, "bonded_neighbours_Å": {"N145": "Si12 1.68, Si11 1.71, Si23 2.21", "Si11": "N145 1.71, Si27 2.39, Si23 2.40"}, "loewdin_charges_e": {"N145": -0.81, "Si11": 0.42, "mean of all atoms": 0.04}, "moments_muB": {"cell": 1.0, "Si15": 0.47, "Si16": -0.42, "Si12": 0.3, "Si11": 0.25}, "gap_eV": {"r²SCAN+rVV10": 0.48, "HSE06-D3(BJ)": 0.83}, "dipole_e_Å": -0.23, "other_bonds_since_the_reactants": "Si23–N145 formed"}, {"state": "intermediate 1", "is": "a minimum", "energy_eV": 0.65, "other_bonds_since_the_reactants": "Si23–N145 formed"}, {"state": "saddle 2", "is": "a saddle", "energy_eV": 0.65, "imaginary_wavenumber_per_cm": 91, "bonded_neighbours_Å": {"N145": "Si12 1.74, Si11 1.75, Si23 1.83", "Si11": "N145 1.75, Si27 2.38"}, "loewdin_charges_e": {"N145": -0.84, "Si11": 0.4, "mean of all atoms": 0.04}, "moments_muB": {"cell": 1.0, "Si12": 0.41, "Si15": 0.4, "Si16": -0.29}, "gap_eV": {"r²SCAN+rVV10": 0.43, "HSE06-D3(BJ)": 0.73}, "dipole_e_Å": -0.24, "other_bonds_since_the_reactants": "Si23–N145 formed"}, {"state": "intermediate 2", "is": "a minimum", "energy_eV": 0.54, "other_bonds_since_the_reactants": "Si23–N145 formed"}, {"state": "saddle 3", "is": "a saddle", "energy_eV": 1.01, "imaginary_wavenumber_per_cm": 360, "bonded_neighbours_Å": {"N145": "Si11 1.75, Si23 1.78, Si12 1.79", "Si11": "N145 1.75, Si27 2.45"}, "loewdin_charges_e": {"N145": -0.83, "Si11": 0.43, "mean of all atoms": 0.04}, "moments_muB": {"cell": 1.0, "Si11": 0.19, "N145": 0.16, "Si27": 0.12, "Si12": 0.12}, "gap_eV": {"r²SCAN+rVV10": 0.32, "HSE06-D3(BJ)": 0.59}, "dipole_e_Å": -0.34, "other_bonds_since_the_reactants": "Si23–N145 formed, and Si11–Si23 parted"}, {"state": "intermediate 3", "is": "a minimum", "energy_eV": 0.87, "other_bonds_since_the_reactants": "Si23–N145 formed, and Si11–Si23 parted"}, {"state": "saddle 4", "is": "a saddle", "energy_eV": 1.13, "imaginary_wavenumber_per_cm": 209, "bonded_neighbours_Å": {"N145": "Si23 1.80, Si11 1.82, Si12 1.89, Si27 2.37", "Si11": "N145 1.82, Si12 2.38"}, "loewdin_charges_e": {"N145": -0.81, "Si11": 0.35, "mean of all atoms": 0.04}, "moments_muB": {"cell": 1.0, "Si11": 0.19, "Si27": 0.13, "Si3": 0.11, "N145": 0.11}, "gap_eV": {"r²SCAN+rVV10": 0.35, "HSE06-D3(BJ)": 0.61}, "dipole_e_Å": -0.31, "other_bonds_since_the_reactants": "Si23–N145 and Si27–N145 formed, and Si11–Si23 parted"}, {"state": "the path's end", "is": "a minimum", "energy_eV": 0.76, "bonded_neighbours_Å": {"N145": "Si27 1.88, Si23 1.90, Si12 1.96, Si11 1.97", "Si11": "N145 1.97, Si12 2.39, Si15 2.82"}, "loewdin_charges_e": {"N145": -0.8, "Si11": 0.29, "mean of all atoms": 0.04}, "moments_muB": {"cell": 1.0, "Si3": 0.3, "Si8": 0.12}, "gap_eV": {"r²SCAN+rVV10": 0.16, "HSE06-D3(BJ)": 0.33}, "dipole_e_Å": -0.27, "other_bonds_since_the_reactants": "Si11–Si15, Si23–N145 and Si27–N145 formed, and Si11–Si23 parted"}]}, "structures": {"about": "Positions in Å of the reacting groups and the atoms that hold them, with the vacuum along +z. The slab is periodic in its plane, so two bonded atoms may be printed a cell apart. The minima and saddles are r²SCAN+rVV10's.", "the path's start": "Si11 8.22 7.69 14.79; Si12 11.12 7.69 15.12; Si15 8.30 11.54 15.27; Si23 7.72 5.63 13.81; Si27 7.72 9.74 13.81; N145 9.57 7.68 15.70", "saddle 1": "Si11 7.57 7.75 15.19; Si12 10.78 7.52 14.77; Si15 8.44 11.59 14.86; Si23 7.92 5.74 13.91; Si27 7.67 9.67 13.78; N145 9.17 7.15 15.07", "saddle 2": "Si11 7.31 7.85 15.14; Si12 10.55 7.44 14.80; Si15 8.36 11.61 14.95; Si23 8.09 5.67 13.86; Si27 7.65 9.75 13.75; N145 8.84 7.08 14.76", "saddle 3": "Si11 7.80 8.22 15.57; Si12 10.33 7.51 14.96; Si15 8.31 11.68 15.20; Si23 7.99 5.66 13.72; Si27 7.72 9.90 13.79; N145 8.64 7.09 14.53", "saddle 4": "Si11 8.27 8.19 15.95; Si12 10.29 7.68 14.79; Si15 8.32 11.51 15.25; Si23 7.93 5.84 13.65; Si27 7.87 9.64 13.77; N145 8.49 7.42 14.31", "the path's end": "Si11 8.45 8.51 16.14; Si12 10.31 7.83 14.79; Si15 8.42 11.13 15.10; Si23 7.90 6.03 13.72; Si27 7.93 9.38 13.50; N145 8.41 7.76 14.31"}, "notes_on_the_results": {"doubts": ["In at least one state a bare dimer is flat, with opposed spins, where the clean face's are buckled. ", "The program warned of the lowest product in HSE06-D3(BJ) (dispersion reference change).", "The program warned of the electronic state or energy of saddle 2 (unconfirmed state).", "The program warned of the electronic state or energy of saddle 3 (unconfirmed state).", "The program warned of the electronic state or energy of intermediate 3 (unconfirmed state).", "The program warned of the electronic state or energy of saddle 4 (unconfirmed state)."]}, "run_times": ["relaxations with the learned potential PET-MAD and D3(BJ), 5 runs (145 atoms): 78 to 338 s each on 8 vCPUs (AMD EPYC).", "r²SCAN+rVV10 relaxation in our DFT code, with the learned potential PET-MAD choosing the steps, 9 runs (145 atoms): 225 to 976 s each on 16 vCPUs (AMD EPYC, Intel Xeon).", "r²SCAN+rVV10 single point in our DFT code, with a search for lower electronic states, 18 runs (145 atoms): 187 to 2,378 s each on 16 vCPUs (AMD EPYC, Intel Xeon).", "search for the step's paths with the learned potential PET-MAD and D3(BJ) (145 atoms): 3,815 s on 16 vCPUs (Intel Xeon).", "r²SCAN+rVV10 search for saddles and their ends in our DFT code, with the learned potential PET-MAD choosing the steps (145 atoms): 25,840 s on 16 vCPUs (Intel Xeon).", "rev-vdW-DF2 single point in our DFT code, with a search for lower electronic states, 2 runs (145 atoms): 102 to 180 s each on 16 vCPUs (AMD EPYC).", "RPBE single point in our DFT code, with a search for lower electronic states, 2 runs (145 atoms): 80 to 129 s each on 16 vCPUs (AMD EPYC).", "HSE06-D3(BJ) single point in our DFT code, with a search for lower electronic states (145 atoms): 22 s on one H100.", "HSE06-D3(BJ) single point in our DFT code, with a search for lower electronic states (145 atoms): 1,991 s on 16 vCPUs (Intel Xeon).", "rev-vdW-DF2 single points on 5 structures in our DFT code, with a search for lower electronic states (145 atoms): 950 s on 16 vCPUs (AMD EPYC).", "RPBE single points on 5 structures in our DFT code, with a search for lower electronic states (145 atoms): 741 s on 16 vCPUs (AMD EPYC).", "HSE06-D3(BJ) single points on 5 structures in our DFT code, with a search for lower electronic states (145 atoms): 3,800 s on 16 vCPUs (AMD EPYC).", "r²SCAN+rVV10 force constants by finite differences in our DFT code, 6 runs (145 atoms): 745 to 3,330 s each on 16 vCPUs (AMD EPYC, Intel Xeon)."]}